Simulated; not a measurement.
{"formula": "Ce2EuS2F4", "space_group": "I4/mmm", "property": "orbital make-up of the electronic states", "method": {"name": "r²SCAN, with Löwdin's projections of the states", "program": "our DFT code", "known_error": "In our tests on 61 crystals, our DFT code and VASP agreed within 0.05 eV on a centre and 1 point on a share nine times in ten, but another choice of orbitals often changes a share by 10 to 60% of itself, and typically moves a centre by 0.1 eV, or by 0.3 for an early metal's d and 0.7 for a metal's p."}, "notes": ["Our DFT code projects the states on free atoms' orbitals, made orthogonal by Löwdin's method, and our own script averages over energy, so counts and shares are approximate.", "A shell's centre is the mean energy of the middle 80% of its filled states, over all its element's atoms, and its marks are the means around their 10% and 90% points. Its count includes its share of the bonds, so a formally empty shell has one too.", "What a shell has below the lowest energy that is counted, as in the 2s bands of N, O and F, is left out, so its count can be short.", "Energies are from the Fermi level, and states are counted down to −12 eV. A shell may have gaps between its marks, so its centre is a mean and needn't be a level. Weight in a distant band can pull a mark far out, and the centre too.", "Densities of states are of both spins, and are converged to about 5%, except beside narrow peaks and in dips. Those at the Fermi level are averaged over about 0.1 eV, so beside a steep edge they take in its tail.", "The rest of the states lies in shells that aren't named, such as most elements' outer s, or in no orbital, as between the atoms. Most metals' empty p shells aren't projected on, so their neighbours' counts and shares take in part of that weight.", "The d shells of Ce and Eu are wide enough to take in part of the neighbours' states, so their weight in the filled states and at the Fermi level can be too high.", "These states are calculated without spin–orbit coupling, which would split Ce 4f and Eu 4f.", "The remaining notes are on the crystal's structure and ground state.", "r²SCAN leaves the 4f electron of trivalent Ce at the Fermi level, which can make an insulator a metal. A partly filled 4f shell has several states in r²SCAN, and a calculation can end in one that is up to 0.1 eV per atom above the lowest. r²SCAN can make the volume of a compound of divalent Eu 5% too small.", "r²SCAN can give a metal moments that are too large, or that the real one lacks, and can choose the wrong order."], "caution": "The crystal's structure or ground state is in some doubt; see the notes after the results.", "structure": {"cell": {"a": 4.019, "c": 19.703}, "sites": [["Ce", "4e", 0, 0, 0.343], ["Eu", "2a", 0, 0, 0], ["S", "4e", 0, 0, 0.196], ["F", "8g", 0, 0.5, 0.0716]], "relaxed_in": "r²SCAN", "starting_structure": "a calculated one, made by putting other elements into a structure from the Materials Project or the Crystallography Open Database and relaxing it with the learned potential PET-OMat"}, "values": {"filled_shells": {"Ce 5d": {"electrons_per_atom": 1.2, "centre_eV": -4.86, "lower_mark_eV": -7.9, "upper_mark_eV": -2.9}, "Ce 4f": {"electrons_per_atom": 1.2, "centre_eV": -1.01, "lower_mark_eV": -3.4, "upper_mark_eV": -0.7}, "Eu 5d": {"electrons_per_atom": 0.7, "centre_eV": -7.92, "lower_mark_eV": -8.3, "upper_mark_eV": -6.4}, "Eu 4f": {"electrons_per_atom": 6.8, "centre_eV": -0.36, "lower_mark_eV": -0.5, "upper_mark_eV": -0.1}, "S 3p": {"electrons_per_atom": 4.6, "centre_eV": -3.78, "lower_mark_eV": -4.8, "upper_mark_eV": -2.9}, "F 2p": {"electrons_per_atom": 5.5, "centre_eV": -7.42, "lower_mark_eV": -8.1, "upper_mark_eV": -6.8}}, "states_at_the_fermi_level_per_eV_per_atom": 0.82, "mean_states_per_eV_per_atom_in_ranges_from_the_fermi_level": {"−1.5 to 0 eV": 0.66, "−0.3 to 0 eV": 0.96, "0 to 0.3 eV": 1.73, "0 to 1.5 eV": 1.79}, "shares_at_the_fermi_level_percent": {"Eu 4f": 64, "Ce 4f": 30, "Ce 5d": 4, "F 2p": 1, "the rest": 1}, "states_at_the_fermi_level_per_eV_per_atom_of_its_element": {"Ce 5d": 0.14, "Ce 4f": 1.1, "Eu 5d": 0.004, "Eu 4f": 4.73, "S 3p": 0.007, "F 2p": 0.022}}, "ground_state": {"method": "r²SCAN", "program": "our DFT code", "energy_above_hull_meV_per_atom": 17, "magnetic_order": "ferromagnetic", "kind_of_order_is_decided_in_this_method": false}, "notes_on_the_results": {"notes": ["Within 1.5 eV of the Fermi level the density of states, per eV and atom and averaged over about 0.1 eV, is highest (4.77) at +1.10 eV. It stays above half of that from +0.93 to +1.33 eV. Unaveraged, it is under 0.002, as in a gap or a very light band, from about −2.51 to −0.96 eV.", "The remaining notes are on the crystal's structure and ground state.", "The magnetic order is undecided, since the lowest states are too close to rank with confidence.", "A distortion to a lower symmetry strains the crystal by up to 0.2%, which is averaged out in the structure that is given.", "r²SCAN puts europium's filled 4f states too high, which often closes a gap, and then makes its magnetic order unreliable. In that functional the crystal's electrons nearly fill whole bands, so the real one may well be a semiconductor."]}, "run_times": {"this_property": ["Our DFT code, r²SCAN single point with density of states (9 atoms, 9×9×9 k-mesh, 17×17×17 k-mesh for the density of states, spin-polarised): 3.7 min on 16 vCPUs (Intel Xeon)."]}}